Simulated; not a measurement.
{"formula": "C12H16CaK2N12O16", "space_group": "C2/m", "property": "point defect", "of": {"defect": "N vacancy", "site": ["N", "4g", 0, 0.1489, 0]}, "method": {"name": "DD-RSH-CAM supercell at one k-point, with the atoms held where r²SCAN+rVV10 left them after a search in PBEsol, and corrected for its size", "program": "VASP 6.6.1, with our DFT code for the band gap and the permittivities, and pydefect 0.10.1 for the correction", "known_error": "Seven anion vacancies' levels were 0.2 eV from measured ones on average."}, "notes": ["In our tests on nine oxides of Zn, Cd or main-group metals, DD-RSH-CAM's gap was always wider than the measured one, by 0.7 eV on average. So this gap may be too wide, and levels may lie nearer one edge or both than is given.", "The remaining notes are on the crystal's structure and ground state.", "The gap in r²SCAN+rVV10 is typically 20 to 30% too narrow, by our tests."], "caution": "Some of these results are doubtful; see the notes after them.", "values": {"host_band_gap_eV": 8.78, "stable_charges": [1, 0, -1], "further_charges_may_be_stable": true, "transition_levels": [{"charges": "+1/0", "above_valence_band_eV": 4.63, "below_conduction_band_eV": 4.15}, {"charges": "0/-1", "above_valence_band_eV": 6.8, "below_conduction_band_eV": 1.98}]}, "structure": {"cell": {"a": 10.487, "b": 16.267, "c": 6.841, "beta": 97.97}, "sites": [["K", "4i", 0.3602, 0, 0.2213], ["Ca", "2a", 0, 0, 0], ["C", "4g", 0, 0.3208, 0], ["C", "4h", 0, 0.3141, 0.5], ["C", "8j", 0.1024, 0.1832, 0.5909], ["C", "8j", 0.1032, 0.1901, 0.0906], ["O", "4g", 0, 0.3962, 0], ["O", "4h", 0, 0.3894, 0.5], ["O", "4i", 0.1058, 0, 0.3318], ["O", "4i", 0.1923, 0, 0.8579], ["O", "8j", 0.1997, 0.1476, 0.676], ["O", "8j", 0.1999, 0.1538, 0.1748], ["N", "4g", 0, 0.1489, 0], ["N", "4h", 0, 0.1414, 0.5], ["N", "8j", 0.1009, 0.2681, 0.59], ["N", "8j", 0.1005, 0.2751, 0.0911], ["H", "8j", 0.0753, 0.0482, 0.398], ["H", "8j", 0.1787, 0.2986, 0.6681], ["H", "8j", 0.1776, 0.306, 0.1687], ["H", "8j", 0.2018, 0.0487, 0.7766]], "relaxed_in": "r²SCAN+rVV10", "starting_structure": "a measured one from the Crystallography Open Database"}, "ground_state": {"method": "r²SCAN+rVV10", "program": "our DFT code", "energy_above_hull_meV_per_atom": 6, "magnetic_order": "none"}, "notes_on_the_results": {"notes": ["Charges from +3 to −1 were calculated, in a supercell of 118 atoms whose images lie 10.5 Å apart. There, at one mean-value k-point, away from Γ, VASP relaxed 14 defect structures with PBEsol, and then, with r²SCAN+rVV10, the best at each charge that the defect held. A relaxation stops, often at its first step in the second functional, once it is predicted to gain under 4 meV more in the first or 8 meV in the second, and that gain is counted. One that runs out of steps may have up to 50 meV left. The size correction (after Kumagai and Oba) uses a static permittivity of 4.0 to 9.0 by axis. Of two sites it is on the one that is lowest at a charge of +3, by 0.58 eV in PBEsol. Its other charges were started only there, and on another site its levels may differ. Of the four sites that N has, only three were calculated.", "VASP then ran DD-RSH-CAM on three of the defect's structures and on the perfect cell, with the atoms held. Those are the states that were stable in r²SCAN or might become so, and the hybrid hasn't tested any other charge. The valence-band top is the perfect cell's highest level, moved by r²SCAN's step from its k-point to the true top, and the gap of 8.8 eV is DD-RSH-CAM's by our DFT code. DD-RSH-CAM's share of exact exchange falls from 100% at short range to 39% at long range, which is the inverse of the crystal's electronic permittivity, and is half way between at 0.3 Å.", "As the Fermi level rises through the gap, the defect's charge goes from +1 to 0, then −1. (+1/0) lies 4.63 eV above the valence-band top and 4.15 eV below the conduction-band bottom. (0/−1) lies 6.80 eV above the valence-band top and 1.98 eV below the conduction-band bottom.", "Counting from the valence-band top, the study from r²SCAN+rVV10's energies, in HSE06's gap of 6.2 eV, has (+1/0) at 3.05 eV; (0/−1) at 4.97 eV. That puts (+1/0) 3.15 eV and (0/−1) 1.23 eV below HSE06's conduction-band bottom.", "At a charge of +1, its 2 nearest C (at first 1.35 Å away) move about 0.15 Å inwards. At a charge of 0, with one unpaired electron and 87% of the atoms' spin on three O and two C, its 2 nearest C (at first 1.35 Å away) move about 0.25 Å inwards. At a charge of −1, its 2 nearest C (at first 1.35 Å away) move about 0.3 Å inwards.", "At a charge of −1, DD-RSH-CAM leaves a force of 1.3 eV/Å, net of any in the perfect cell, on an atom, so that state might gain up to some tenths of an eV by relaxing.", "It didn't settle on every site, so a lower one may have been missed.", "The study in r²SCAN has these doubts, which the hybrid hasn't tested. With the Fermi level at the valence-band top, O on N's site and a distant vacancy of O together cost 0.8 eV less, so there this vacancy may turn into such a pair."]}, "run_times": {"this_property": ["Our DFT code, r²SCAN DFPT permittivity and Born charges with their ground state (59 atoms, 24 k-points, further k-points of its own for the field's response): 26 s on 16 vCPUs (AMD EPYC).", "Our DFT code, RPA@r²SCAN dielectric matrix at one q-point with its ground state (59 atoms, 2 k-points, 2,411 empty bands, 100 eV screening cutoff): 3.8 min on 16 vCPUs (Intel Xeon).", "Our DFT code, DD-RSH-CAM single point (59 atoms, 12 k-points): 1.9 min on 16 vCPUs (AMD EPYC).", "Our DFT code, DD-RSH-CAM's screened stand-in single point with band energies (59 atoms, 12 k-points, bands at 3 k-points): 4.4 min on 16 vCPUs (Intel Xeon).", "Our DFT code, r²SCAN single point, 2 runs (59 atoms): 14 s (24 k-points) and 21 s (80 k-points) on 16 vCPUs (AMD EPYC).", "Our DFT code, r²SCAN single point with band energies, 3 runs (59 atoms): from 17 s (24 k-points, bands at 32 k-points) to 23 s (36 k-points, bands at 4 k-points) on 16 vCPUs, summing to 62 s.", "Our DFT code, HSE06 single point with band energies (59 atoms, 12 k-points, bands at 3 k-points): 5.1 min on 16 vCPUs (Intel Xeon).", "Our DFT code, r²SCAN DFPT Γ-point phonons, permittivity and Born charges with their ground state (59 atoms, 24 k-points, further k-points of its own for the field's response): 4.2 min on 16 vCPUs (Intel Xeon).", "pydefect, finite-size charge corrections, 14 runs: 2 to 3 s each on 4 vCPUs, summing to 31 s.", "Its runs, timed or not, include those on the perfect crystal, and the semilocal search for the defect's structures."]}}